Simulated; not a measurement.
{"formula": "Ba4PtSn", "space_group": "C2/c", "property": "relaxed structure and formation energy", "method": {"name": "r²SCAN", "program": "our DFT code", "known_error": "On alloys and other crystals with few anions or none in our tests, it missed measured formation enthalpies by 0.05 eV per atom and volumes by 1.5% on average. Its competing phases and elements may have used any of our builds. Put on one zero, their energies agreed within 0.13 meV per atom in nine of ten, but about one magnetic run in fifty ended in another state."}, "notes": ["A learned potential took the relaxation's first steps, and DFT finished it. No distortion of lower symmetry was looked for, except any that an order of spins or orbitals brings, so the crystal may be unstable against one.", "The values with spin–orbit coupling rest on a further run, with no atom moved and the spins started along c. All the others leave it out. In our tests on six compounds, our DFT code and VASP differed by 0.01 eV per atom on average in the coupling's effect on the formation energy.", "The hull is built from a list of measured and predicted phases of these elements, in the same method. Most of those were relaxed by a learned potential and then loosely by DFT, which in a few left the potential's cell as it was.", "In our tests the cohesive energies of 22 transition metals missed by 0.4 eV per atom on average, and a compound carries its elements' errors in proportion.", "The states at the Fermi level are averaged over about 0.1 eV.", "A label such as Ba1 counts that element's sites, in the structure's order.", "The formation energy is relative to bcc Ba, fcc Pt and grey Sn.", "Our list of phases has no other structure of this formula, so none was compared.", "r²SCAN puts grey tin, the reference for Sn, about 0.1 eV per atom too far below white tin, the metal (against the real difference in Mehl et al., arXiv:2010.07168). So a metal's formation energy can be about 0.1 eV too high for each Sn atom, as our fit to measured intermetallics also finds, with a wide scatter. That changes its energy above the hull only where elemental Sn is a competing phase."], "caution": "Some of these results are doubtful; see the notes after them.", "values": {"formation_energy_eV_per_atom": -0.643, "energy_above_hull_meV_per_atom": 103, "cohesive_energy_eV_per_atom": 3.49, "band_gap_eV": 0.0, "states_at_fermi_level_per_eV_per_atom": 0.68, "unenhanced_sommerfeld_coefficient_mJ_per_K2_per_mol_of_atoms": 1.61, "density_g_per_cm3": 5.53, "volume_Å3_per_atom": 43.22, "magnetic_order": "ferromagnetic", "kind_of_order_is_decided_in_this_method": false, "net_moment_μB_per_formula_unit": 0.4, "formation_energy_with_spin_orbit_eV_per_atom": -0.624, "band_gap_with_spin_orbit_eV": 0.0, "states_at_fermi_level_with_spin_orbit_per_eV_per_atom": 0.61, "dimensions_of_bonding": 3, "is_polar": false, "nearest_neighbours_Å": {"Ba–Pt": 3.19, "Ba–Sn": 3.55}, "neighbours": {"Ba1": "2 Pt at 3.49 and 3.53 Å, 2 Sn at 3.55 and 3.62 Å and 6 Ba at 3.84 to 4.38 Å", "Ba2": "2 Pt at 3.19 and 3.23 Å (74° apart), 2 Sn at 3.62 and 3.65 Å and 6 Ba at 3.84 to 4.35 Å", "Pt": "8 Ba at 3.19 to 3.53 Å", "Sn": "8 Ba (2 at 3.55, 4 at 3.62 and 2 at 3.65 Å)"}, "shortest_distances_of_other_pairs_Å": {"Pt–Pt": 3.88}, "lowest_mixture_of_other_formulas": [{"formula": "Ba2Pt", "space_group": "R-3m", "share_of_atoms": 0.5, "formation_energy_eV_per_atom": -0.723, "structure_is_from": "Alexandria"}, {"formula": "Ba2Sn", "space_group": "Pnma", "share_of_atoms": 0.5, "formation_energy_eV_per_atom": -0.769, "structure_is_from": "the Materials Project"}], "energy_above_that_mixture_meV_per_atom": 103}, "structure": {"cell": {"a": 10.513, "b": 15.455, "c": 7.751, "beta": 124.56}, "sites": [["Ba", "8f", 0.116, 0.1781, 0.088], ["Ba", "8f", 0.2203, 0.4469, 0.2868], ["Pt", "4e", 0, 0.0021, 0.25], ["Sn", "4e", 0, 0.6343, 0.25]], "relaxed_in": "r²SCAN", "before_relaxation": {"source": "a calculated one from the Alexandria database", "space_group": "C2/c", "cell": {"a": 10.613, "b": 15.287, "c": 7.708, "beta": 123.18}, "sites": [["Ba", "8f", 0.1157, 0.1726, 0.0825], ["Ba", "8f", 0.2119, 0.4406, 0.286], ["Pt", "4e", 0, 0.0003, 0.25], ["Sn", "4e", 0, 0.6348, 0.25]]}}, "notes_on_the_results": {"notes": ["The magnetic order is undecided, since no order with opposed spins was tried. DFT often gives a metal weak moments that the real one lacks, so this one's may not be real."]}, "run_times": {"relaxation_and_ground_state": ["The learned potential PET-MAD, first guess at the structure, which DFT may not use (12 atoms): 8 s on 4 vCPUs (AMD EPYC).", "Our DFT code, r²SCAN single point, 2 runs (12 atoms): 18 s (60 k-points, light settings) and 44 s (3×3×3 k-mesh, spin-polarised) on 4 vCPUs (Intel Xeon).", "Our DFT code, r²SCAN single point, 2 runs (12 atoms, 60 k-points, spin-polarised, light settings): 10 to 19 s each on 16 vCPUs.", "Our DFT code, r²SCAN relaxation, 4 runs (12 atoms): from 22 s (192 k-points, 3 steps) to 76 s (192 k-points, spin-polarised, 4 steps) on 16 vCPUs (AMD EPYC), summing to 3.1 min.", "Our DFT code, r²SCAN single point with band energies (12 atoms, 192 k-points, bands at 164 k-points, spin-polarised): 75 s on 16 vCPUs (AMD EPYC).", "Our DFT code, r²SCAN single point with density of states (12 atoms, 36 k-points, 288-point k-mesh for the density of states, spin-polarised): 32 s on 16 vCPUs (Intel Xeon).", "Our DFT code, r²SCAN+SOC single point with density of states (12 atoms, 36 k-points, 288-point k-mesh for the density of states): 2.4 min on 16 vCPUs (Intel Xeon).", "Together these used 2.1 vCPU-hours."]}}